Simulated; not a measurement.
{"conductor": "Ir (fcc)", "boundary": "Σ3 (111)[1-10] symmetric tilt boundary (the coherent twin)", "disorientation_deg": 60.0, "guest": "F", "series": ["The resistance that guests add to the Σ3 (111)[1-10] symmetric tilt boundary of Ir (fcc)", "The resistance that F adds to conductors' grain boundaries"], "method": "Landauer transmission at zero bias between two semi-infinite perfect crystals, from plane-wave PAW DFT in our DFT code, in r²SCAN, PBEsol, LAK (the meta-GGA of Lebeda, Aschebrock and Kümmel) and PBEsol+SOC (with spin–orbit coupling), all on one structure. The junction's potential comes from a slab of 69 atoms, with about 15 Å or more of each crystal, k-points that span 38 Å or more, a Gaussian smearing of 0.1 eV and no search for lower electronic states. Each crystal's potential comes from a bulk run of its own. The plane waves fade out smoothly around 570 eV in r²SCAN, 510 eV in PBEsol, 570 eV in LAK and 510 eV in PBEsol+SOC. The conductance per area, G, is averaged over the electrons' energies at 300 K, with the atoms at rest, and is summed over 1,115 inequivalent k-points in r²SCAN, which the program refined. With G₁ and G₂ the perfect crystals' ballistic conductances, the specific resistance is 1/G − (1/G₁ + 1/G₂)/2, a formula that takes the arriving electrons' directions to be randomised. 1 fΩ m² is 10⁻¹⁵ Ω m². Those sizes and methods are of the cell with 5.21 guests per nm². The clean boundary has the same cutoffs, in its own repeat.", "structure_found_by": "The clean boundary is flat, ordered and at 0 K. 3,887 trials on interatomic potentials, ranked by the learned potential PET-MAD, proposed its forms. r²SCAN relaxed the best in a periodic bicrystal, whose boundaries are about 13 Å apart, and this is the lowest that ended soundly, or the simplest that ties with it. It was then set between two perfect crystals at r²SCAN's lattice, which were held at the offset of that bicrystal's grains, and r²SCAN relaxed the 20 Å between them again, in a slab with about 7 Å or more of each. At 1.3 guests per nm², a learned potential proposed the guest's sites, r²SCAN relaxed 3 of them, and the lowest sound one was taken. Each denser cell starts from that site in a smaller repeat, with no new search, so it needn't be the lowest form at its coverage, and whether it would form wasn't calculated. Every cell was relaxed as a bicrystal with guests at one of its two boundaries, whose grains could part and slide, and then between perfect crystals as the clean one was. The guests are an ordered array, and not a random one. The dilute guest had no moment over 0.1 μB, so no cell has spin.", "tests": "On 15 ordered grain boundaries in 11 conductors, 25 Å of each crystal in the slab changed the resistance by at most 0.5%. Relaxing a region about 10 Å thicker around each of those boundaries changed its resistance by at most 2%. As a second code, SIESTA with TBtrans repeated 200 of our smaller ordered boundaries in PBEsol, on the same structures and by the same formula. Of those, 95 had a guest, and 183 were drawn at random. It gave no result on 2 more. Our DFT code's whole resistance differed from SIESTA's by a median 1.3%, and by at most 20%. In seven null tests, in which the guest was the host's own atom in a shaken supercell, the resistance came within 1.5% of the clean boundary's, and our margin for a real change is twice that. Without the refined run, what the guests add in the main method moved by a median 0.2% of the clean boundary's resistance, and by at most 3%, in 51 cells of 19 cases. A null test at copper's coherent twin was then 3.6% off, so without that run the margin is 7% at a boundary that reflects under a tenth.", "lab_check": "We found no usable measurement of what a known amount of an impurity adds to a boundary's resistance. On elemental metals' clean boundaries this method missed its lab check, as in earlier studies, since real polycrystals resisted up to several times as much.", "the_dilute_site": {"about": "In r²SCAN, PBEsol and RPBE, on r²SCAN's structures, scaled to each method's lattice, at a fixed length and at 0 K. A negative energy favours the boundary over the guest's lowest site in the bulk. In 20 tests, twice the area moved such an energy by about 0.04 eV on average (3 to 6% of the mean size), and by 0.2 eV at most. The lab check above isn't of these energies.", "sort": "in place of Ir", "distance_from_the_boundary's_plane_A": 0.46, "segregation_energy_eV": {"r²SCAN": -0.3, "PBEsol": -0.3, "RPBE": -0.27}}, "by_coverage": [{"guests_per_nm2": 1.3, "guests'_spacing_along_their_rows_and_between_those_A": [9.4, 8.2], "doubts": ["Some of these results are doubtful; see the notes after them."], "results": {"r²SCAN": {"specific_resistance_fOhm_m2": 0.232, "conductance_per_fOhm_m2": 1.316, "perfect_crystal's_ballistic_conductance_per_fOhm_m2": 1.89, "percent_of_channels_reflected": 30.5, "program's_estimate_of_the_k_sum's_error_in_the_conductance_percent": 0.8}, "PBEsol": {"specific_resistance_fOhm_m2": 0.229, "conductance_per_fOhm_m2": 1.332, "perfect_crystal's_ballistic_conductance_per_fOhm_m2": 1.91, "percent_of_channels_reflected": 30.5, "program's_estimate_of_the_k_sum's_error_in_the_conductance_percent": 0.8}, "LAK": {"specific_resistance_fOhm_m2": 0.238, "conductance_per_fOhm_m2": 1.29, "perfect_crystal's_ballistic_conductance_per_fOhm_m2": 1.86, "percent_of_channels_reflected": 30.7, "program's_estimate_of_the_k_sum's_error_in_the_conductance_percent": 0.7}, "PBEsol+SOC": {"specific_resistance_fOhm_m2": 0.269, "conductance_per_fOhm_m2": 1.219, "perfect_crystal's_ballistic_conductance_per_fOhm_m2": 1.81, "percent_of_channels_reflected": 32.8, "program's_estimate_of_the_k_sum's_error_in_the_conductance_percent": 0.8}}, "clean_boundary's_specific_resistance_fOhm_m2": {"r²SCAN": 0.0979, "PBEsol": 0.0965, "LAK": 0.0996, "PBEsol+SOC": 0.137}, "added_resistance_fOhm_m2": {"r²SCAN": 0.134, "PBEsol": 0.132, "LAK": 0.138, "PBEsol+SOC": 0.131}, "added_as_percent_of_the_clean": {"r²SCAN": 137, "PBEsol": 137, "LAK": 139, "PBEsol+SOC": 96}, "agreement": "All 4 methods with a value have it raise the resistance, by 96% to 139%.", "in_r²SCAN": {"guest's_neighbours_within_1.25_times_its_shortest_bonds_A": {"Ir": [2.38, 2.38, 2.38, 2.78, 2.78, 2.78, 2.78, 2.78, 2.78]}, "widening_over_the_clean_boundary_A": -0.02, "grains'_slide_from_the_start_A": 0.0, "largest_change_in_a_distance_under_3.5_A_from_the_start_A": 0.02, "guest's_Bader_charge_e": -0.67}, "notes_on_the_results": {"doubts": ["In r²SCAN and PBEsol and LAK and PBEsol+SOC this cell or the clean one lacks the second, refined self-consistent run, so their difference is less sure."]}}, {"guests_per_nm2": 3.12, "guests'_spacing_along_their_rows_and_between_those_A": [4.7, 6.8], "doubts": ["Some of these results are doubtful; see the notes after them."], "results": {"r²SCAN": {"specific_resistance_fOhm_m2": 0.378, "conductance_per_fOhm_m2": 1.102, "perfect_crystal's_ballistic_conductance_per_fOhm_m2": 1.89, "percent_of_channels_reflected": 41.7, "program's_estimate_of_the_k_sum's_error_in_the_conductance_percent": 0.9}, "PBEsol": {"specific_resistance_fOhm_m2": 0.38, "conductance_per_fOhm_m2": 1.107, "perfect_crystal's_ballistic_conductance_per_fOhm_m2": 1.91, "percent_of_channels_reflected": 42.1, "program's_estimate_of_the_k_sum's_error_in_the_conductance_percent": 0.9}, "LAK": {"specific_resistance_fOhm_m2": 0.384, "conductance_per_fOhm_m2": 1.084, "perfect_crystal's_ballistic_conductance_per_fOhm_m2": 1.86, "percent_of_channels_reflected": 41.6, "program's_estimate_of_the_k_sum's_error_in_the_conductance_percent": 0.9}, "PBEsol+SOC": {"specific_resistance_fOhm_m2": 0.423, "conductance_per_fOhm_m2": 1.025, "perfect_crystal's_ballistic_conductance_per_fOhm_m2": 1.81, "percent_of_channels_reflected": 43.4, "program's_estimate_of_the_k_sum's_error_in_the_conductance_percent": 1.0}}, "clean_boundary's_specific_resistance_fOhm_m2": {"r²SCAN": 0.0979, "PBEsol": 0.0965, "LAK": 0.0996, "PBEsol+SOC": 0.137}, "added_resistance_fOhm_m2": {"r²SCAN": 0.28, "PBEsol": 0.283, "LAK": 0.284, "PBEsol+SOC": 0.285}, "added_as_percent_of_the_clean": {"r²SCAN": 286, "PBEsol": 294, "LAK": 286, "PBEsol+SOC": 207}, "agreement": "All 4 methods with a value have it raise the resistance, by 207% to 294%.", "in_r²SCAN": {"guest's_neighbours_within_1.25_times_its_shortest_bonds_A": {"Ir": [2.39, 2.4, 2.64, 2.64, 2.65, 2.65, 2.78, 2.79]}, "widening_over_the_clean_boundary_A": -0.03, "grains'_slide_from_the_start_A": 0.01, "largest_change_in_a_distance_under_3.5_A_from_the_start_A": 0.58, "guest's_Bader_charge_e": -0.67}, "notes_on_the_results": {"doubts": ["In r²SCAN and PBEsol and LAK and PBEsol+SOC this cell or the clean one lacks the second, refined self-consistent run, so their difference is less sure."]}}, {"guests_per_nm2": 5.21, "guests'_spacing_along_their_rows_and_between_those_A": [4.7, 4.1], "doubts": ["Some of these results are doubtful; see the notes after them."], "results": {"r²SCAN": {"specific_resistance_fOhm_m2": 0.712, "conductance_per_fOhm_m2": 0.8066, "perfect_crystal's_ballistic_conductance_per_fOhm_m2": 1.9, "percent_of_channels_reflected": 57.5, "program's_estimate_of_the_k_sum's_error_in_the_conductance_percent": 0.9}, "PBEsol": {"specific_resistance_fOhm_m2": 0.707, "conductance_per_fOhm_m2": 0.8133, "perfect_crystal's_ballistic_conductance_per_fOhm_m2": 1.92, "percent_of_channels_reflected": 57.5, "program's_estimate_of_the_k_sum's_error_in_the_conductance_percent": 1.0}, "LAK": {"specific_resistance_fOhm_m2": 0.731, "conductance_per_fOhm_m2": 0.7871, "perfect_crystal's_ballistic_conductance_per_fOhm_m2": 1.86, "percent_of_channels_reflected": 57.6, "program's_estimate_of_the_k_sum's_error_in_the_conductance_percent": 1.0}, "PBEsol+SOC": {"specific_resistance_fOhm_m2": 0.705, "conductance_per_fOhm_m2": 0.7959, "perfect_crystal's_ballistic_conductance_per_fOhm_m2": 1.81, "percent_of_channels_reflected": 56.1, "program's_estimate_of_the_k_sum's_error_in_the_conductance_percent": 0.6}}, "clean_boundary's_specific_resistance_fOhm_m2": {"r²SCAN": 0.0979, "PBEsol": 0.0965, "LAK": 0.0996, "PBEsol+SOC": 0.137}, "added_resistance_fOhm_m2": {"r²SCAN": 0.614, "PBEsol": 0.611, "LAK": 0.632, "PBEsol+SOC": 0.568}, "added_as_percent_of_the_clean": {"r²SCAN": 628, "PBEsol": 633, "LAK": 634, "PBEsol+SOC": 413}, "agreement": "All 4 methods with a value have it raise the resistance, by 413% to 634%.", "in_r²SCAN": {"guest's_neighbours_within_1.25_times_its_shortest_bonds_A": {"Ir": [2.5, 2.5, 2.5, 2.74, 2.74, 2.74, 2.74, 2.74, 2.74, 2.94, 2.94, 2.94]}, "widening_over_the_clean_boundary_A": -0.07, "grains'_slide_from_the_start_A": 0.0, "largest_change_in_a_distance_under_3.5_A_from_the_start_A": 0.11, "guest's_Bader_charge_e": -0.68}, "notes_on_the_results": {"doubts": ["In r²SCAN and PBEsol and LAK and PBEsol+SOC this cell or the clean one lacks the second, refined self-consistent run, so their difference is less sure."]}}], "the_boundary": {"about": "In r²SCAN, for the clean boundary in the periodic bicrystal. A bond joins atoms within 3.28 Å. An atom is disturbed if its neighbours lie, as a root mean square, over a tenth of the shortest bond from their places in either grain. So small an energy is sensitive to the k-points. ", "lattice_constants_A": [3.845, 3.845, 3.845], "energy_J_m2": 0.236, "excess_volume_A3_per_A2": 0.0, "repeat's_area_A2": 6.4, "the_boundary's_plane_is": "a mirror", "disturbed_atoms_per_nm2": 15.6, "net_bonds_missing_per_nm2": 0.0, "shortest_distances_A": {"bicrystal": {"Ir–Ir": 2.71}, "bulk": {"Ir–Ir": 2.72}}}, "structure_at_5.21_guests_per_nm2": {"guest's_place_among_the_atoms_between_counted_from_0": 12, "repeat_in_the_plane_A": [[4.0782, -2.3546, 0.0], [4.0782, 2.3546, 0.0]], "lower_crystal": {"fills_the_heights_below_A": 3.33, "vectors_A": [[1.3594, -2.3546, 0.0], [2.7188, 0.0, 0.0], [1.3594, -0.7849, 2.2199]], "atoms_A": [["Ir", 3.399, 1.179, 6.66]]}, "atoms_between_A": [["Ir", 6.119, -0.389, 4.443], ["Ir", 0.68, -0.393, 4.443], ["Ir", 3.396, -0.389, 4.443], ["Ir", 3.398, 1.179, 6.655], ["Ir", 2.039, -1.175, 6.655], ["Ir", 4.758, -1.175, 6.689], ["Ir", 2.04, 0.394, 8.885], ["Ir", 4.757, 0.397, 8.885], ["Ir", 3.395, -1.961, 8.885], ["Ir", 6.166, -0.361, 11.077], ["Ir", 4.757, 1.907, 11.077], ["Ir", 3.348, -0.361, 11.078], ["F", 4.757, -1.176, 12.975], ["Ir", 3.397, 1.18, 13.303], ["Ir", 2.038, -1.175, 13.303], ["Ir", 6.117, -0.391, 15.462], ["Ir", 0.68, -0.39, 15.462], ["Ir", 3.399, -0.391, 15.461], ["Ir", 2.046, 0.391, 17.678], ["Ir", 4.758, 0.401, 17.678], ["Ir", 3.393, -1.964, 17.678], ["Ir", 4.759, -1.176, 19.861], ["Ir", 3.399, 1.179, 19.909], ["Ir", 2.04, -1.176, 19.909], ["Ir", 6.117, -0.392, 22.115], ["Ir", 3.4, -0.392, 22.115], ["Ir", 0.68, -0.389, 22.115]], "upper_crystal": {"fills_the_heights_above_A": 23.227, "vectors_A": [[-1.3594, 2.3546, 0.0], [-2.7188, 0.0, 0.0], [-1.3594, 0.7849, 2.2199]], "atoms_A": [["Ir", 3.399, 1.179, 19.898]]}}, "run_times": ["r²SCAN relaxation between two leads, in our DFT code, 2 runs (15 to 45 atoms): 10 to 407 s each on 16 vCPUs (AMD EPYC, Intel Xeon 6975P-C).", "r²SCAN relaxation of a bicrystal and its third vector, in our DFT code, 2 runs (144 atoms): 71 to 451 s each on 32 vCPUs (AMD EPYC 9755).", "r²SCAN relaxation between two leads, in our DFT code, 2 runs (75 to 180 atoms): 414 to 1,306 s each on 32 vCPUs (AMD EPYC 9755).", "r²SCAN transmission in our DFT code, in which at least one calculation stopped for want of memory: 1,346 s on 32 vCPUs (Intel Xeon).", "r²SCAN transmission in our DFT code (276 atoms): 491 s on one H100.", "PBEsol transmission in our DFT code, in which at least one calculation stopped for want of memory: 1,408 s on 32 vCPUs (AMD EPYC 9755).", "PBEsol transmission in our DFT code (276 atoms): 461 s on one H100.", "LAK transmission in our DFT code, in which at least one calculation stopped for want of memory: 1,742 s on 32 vCPUs (Intel Xeon).", "LAK transmission in our DFT code (276 atoms): 481 s on one H100.", "transmission in our DFT code, with no result as it ran out of memory: 405 s on one H100.", "PBEsol+SOC transmission in our DFT code, in which at least one calculation stopped for want of memory: 5 s on 32 vCPUs (Intel Xeon).", "PBEsol+SOC transmission in our DFT code, 2 runs (115 to 276 atoms): 472 to 6,309 s each on one H100.", "r²SCAN transmission in our DFT code, 2 runs (23 to 69 atoms): 168 to 2,981 s each on 16 vCPUs (Intel Xeon 6975P-C).", "PBEsol transmission in our DFT code, 2 runs (23 to 69 atoms): 210 to 3,260 s each on 16 vCPUs (Intel Xeon Platinum 8259CL, Intel Xeon Platinum 8488C).", "LAK transmission in our DFT code, 2 runs (23 to 69 atoms): 182 to 2,017 s each on 16 vCPUs (Intel Xeon 6975P-C, Intel Xeon Platinum 8488C).", "PBEsol+SOC transmission in our DFT code, 2 runs (23 to 69 atoms): 199 to 3,450 s each on 32 vCPUs (AMD EPYC).", "r²SCAN relaxation of a bicrystal and its third vector, in our DFT code, 4 runs (36 to 60 atoms): 13 to 376 s each on 16 vCPUs (AMD EPYC 9755, Intel Xeon 6975P-C).", "r²SCAN transmission in our DFT code (115 atoms): 1,874 s on 32 vCPUs (AMD EPYC).", "PBEsol transmission in our DFT code (115 atoms): 2,167 s on 32 vCPUs (AMD EPYC 9755).", "LAK transmission in our DFT code (115 atoms): 2,392 s on 32 vCPUs (Intel Xeon)."]}